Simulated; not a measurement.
{"formula": "CaRhAg", "space_group": "Imma", "property": "orbital make-up of the electronic states", "method": {"name": "r²SCAN, with Löwdin's projections of the states", "program": "our DFT code", "known_error": "In our tests on 61 crystals, our DFT code and VASP agreed within 0.05 eV on a centre and 1 point on a share nine times in ten, but another choice of orbitals often changes a share by 10 to 60% of itself, and typically moves a centre by 0.1 eV, or by 0.3 for an early metal's d and 0.7 for a metal's p."}, "notes": ["Our DFT code projects the states on free atoms' orbitals, made orthogonal by Löwdin's method, and our own script averages over energy, so counts and shares are approximate.", "A shell's centre is the mean energy of the middle 80% of its filled states, over all its element's atoms, and its marks are the means around their 10% and 90% points. Its count includes its share of the bonds, so a formally empty shell has one too.", "Energies are from the Fermi level, and states are counted down to −12 eV. A shell may have gaps between its marks, so its centre is a mean and needn't be a level. Weight in a distant band can pull a mark far out, and the centre too.", "Densities of states are of both spins, and are converged to about 5%, except beside narrow peaks and in dips. Those at the Fermi level are averaged over about 0.1 eV, so beside a steep edge they take in its tail.", "The rest of the states lies in shells that aren't named, such as most elements' outer s, or in no orbital, as between the atoms. Most metals' empty p shells aren't projected on, so their neighbours' counts and shares take in part of that weight.", "The empty d shell of Ca is projected on for the shares, and not for the counts.", "The d shell of Ca is wide enough to take in part of the neighbours' states, so its weight at the Fermi level can be too high."], "structure": {"cell": {"a": 5.458, "b": 5.471, "c": 7.77}, "sites": [["Ca", "4e", 0, 0.25, 0.617], ["Rh", "4c", 0.25, 0.25, 0.25], ["Ag", "4a", 0, 0, 0]], "relaxed_in": "r²SCAN", "starting_structure": "a calculated one from the Alexandria database"}, "values": {"filled_shells": {"Rh 4d": {"electrons_per_atom": 8.7, "centre_eV": -1.83, "lower_mark_eV": -3.7, "upper_mark_eV": -0.6}, "Ag 4d": {"electrons_per_atom": 9.8, "centre_eV": -5.19, "lower_mark_eV": -6.0, "upper_mark_eV": -3.8}}, "states_at_the_fermi_level_per_eV_per_atom": 0.73, "mean_states_per_eV_per_atom_in_ranges_from_the_fermi_level": {"−1.5 to 0 eV": 0.97, "−0.3 to 0 eV": 0.67, "0 to 0.3 eV": 0.65, "0 to 1.5 eV": 0.5}, "shares_at_the_fermi_level_percent": {"Rh 4d": 61, "Ca 3d": 11, "Ag 4d": 5, "the rest": 24}, "states_at_the_fermi_level_per_eV_per_atom_of_its_element": {"Ca 3d": 0.23, "Rh 4d": 1.33, "Ag 4d": 0.11}}, "ground_state": {"method": "r²SCAN", "program": "our DFT code", "energy_above_hull_meV_per_atom": 52, "magnetic_order": "none"}, "notes_on_the_results": {"notes": ["Within 1.5 eV of the Fermi level the density of states, per eV and atom and averaged over about 0.1 eV, is highest (2.29) at −1.40 eV. It stays above half of that from −2.43 to −1.12 eV, which reaches beyond those 1.5 eV. Within 1.5 eV of the Fermi level it is lowest (0.37) at +0.55 eV."]}, "run_times": {"this_property": ["Our DFT code, r²SCAN single point with density of states, 2 runs (6 atoms, 9×9×9 k-mesh, 17×17×17 k-mesh for the density of states): 14 to 24 s each on 16 vCPUs (AMD EPYC).", "Of these, the runs added for the analysis of the shells (methods run: r²SCAN) used 3.7 vCPU-minutes.", "Of these, the runs added for the analysis of the Fermi level (methods run: r²SCAN) used 6.4 vCPU-minutes.", "A calculation may also rest on runs that weren't added for it."]}}